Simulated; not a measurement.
{"formula": "Sr8CaCu4Re3O24", "space_group": "Pm-3m", "property": "magnetic ground state among collinear orders", "method": {"name": "r²SCAN+U (U = 3 eV on Cu)", "program": "dft", "known_error": "It can choose the wrong order, or give one to a crystal that really has none, and on three antiferromagnets of divalent Cu in our tests, r²SCAN with a U made the strongest coupling 1.3 to 1.9 times the measured one. Its competing phases and elements may have used any of our builds. Put on one zero, their energies agreed within 0.13 meV per atom in nine of ten, but about one magnetic run in fifty ended in another state."}, "notes": ["The moments are spins alone, and a site's is that within a sphere whose radius is about 0.4 of its atom's shortest bond.", "A label such as Cu1 counts that element's sites, in the structure's order.", "The values with spin–orbit coupling rest on a further run, with no atom moved and the spins started along c. All the others leave it out.", "In our tests on ten oxides and oxychlorides of divalent Cu, the gap in r²SCAN with a U missed measured ones by 0.4 eV on average, and was from 1.0 too narrow to 0.4 too wide."], "caution": "Some of these results are doubtful; see the notes after them.", "structure": {"cell": {"a": 7.992}, "sites": [["Sr", "8g", 0.269, 0.269, 0.269], ["Ca", "1a", 0, 0, 0], ["Cu", "1b", 0.5, 0.5, 0.5], ["Cu", "3c", 0, 0.5, 0.5], ["Re", "3d", 0.5, 0, 0], ["O", "6e", 0.2706, 0, 0], ["O", "6f", 0.2456, 0.5, 0.5], ["O", "12h", 0.2349, 0.5, 0]], "relaxed_in": "r²SCAN+U (U = 3 eV on Cu)", "starting_structure": "a measured one from the Crystallography Open Database"}, "values": {"magnetic_order": "ferrimagnetic", "kind_of_order_is_decided_in_this_method": true, "net_moment_μB_per_formula_unit": 1.0, "magnetisation_T": 0.023, "site_moments_μB": {"Cu1": -0.84, "Cu2": 0.65, "O2": -0.05}, "with_spin_orbit": {"sizes_of_spin_moments_μB": {"Cu": {"from": 0.65, "to": 0.83}}, "net_spin_moment_μB_per_formula_unit": 1.0}, "without_it_on_the_same_k_points": {"sizes_of_spin_moments_μB": {"Cu": {"from": 0.65, "to": 0.83}}, "net_spin_moment_μB_per_formula_unit": 1.0}, "list_of_orders": [{"order": "the ground state's order (spins opposed in all of the Cu1–Cu2 pairs at 4.00 Å)", "energy_meV_per_magnetic_atom": 0}, {"order": "spins opposed in 2/3 of the Cu1–Cu2 pairs at 4.00 Å", "energy_meV_per_magnetic_atom": 81}, {"order": "spins opposed in half of the Cu1–Cu2 pairs at 4.00 Å", "energy_meV_per_magnetic_atom": 97}, {"order": "spins opposed in 1/3 of the Cu1–Cu2 pairs at 4.00 Å", "energy_meV_per_magnetic_atom": 147}]}, "ground_state": {"method": "r²SCAN+U", "program": "dft", "energy_above_hull_meV_per_atom": 59}, "notes_on_the_results": {"notes": ["By their coarse meshes of k-points, the list's energies can be several meV off.", "Spins are opposed in all of the Cu1–Cu2 pairs at 4.00 Å and in none of the Cu2–Cu2 pairs at 5.65 Å. The pairs that O bridges at over 140° are Cu–O–Cu at 4.00 Å (180°), all opposed.", "This is the lowest state found from six collinear starts. The list's distances and energies, per Cu, are from rougher runs with fewer k-points, on the structure relaxed from parallel spins. Some spins of a parallel start turned over by themselves, so there is no relaxed parallel state to compare with. The list leaves out the state without moments, which lies at +276. In the list, the state at +147 is a metal.", "The electrons with a U may settle in several states, and this is the lowest that a search found in this cell."]}}